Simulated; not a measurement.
{"formula": "K2SiO2S", "space_group": "P-1", "property": "relaxed structure and formation energy", "method": {"name": "r²SCAN", "program": "dft", "known_error": "On oxides and halides in our tests, it missed measured formation enthalpies by 0.07 eV per atom and volumes by 1% on average. Its competing phases and elements may have used any of our builds. Put on one zero, their energies agreed within 0.13 meV per atom in nine of ten, but about one magnetic run in fifty ended in another state."}, "notes": ["A learned potential took the relaxation's first steps, and DFT finished it. No distortion of lower symmetry was looked for, except any that an order of spins or orbitals brings, so the crystal may be unstable against one.", "The hull is built from a list of measured and predicted phases of these elements, in the same method. Most of those were relaxed by a learned potential and then loosely by DFT, which in a few left the potential's cell as it was.", "A label such as K1 counts that element's sites, in the structure's order.", "Our list of phases has no other structure of this formula, so none was compared.", "The gap in r²SCAN is typically 20 to 30% too narrow, by our tests."], "caution": "Some of these results are doubtful; see the notes after them.", "structure": {"cell": {"a": 6.425, "b": 6.284, "c": 6.846, "alpha": 74.7, "beta": 70.15, "gamma": 71.62}, "sites": [["K", "2i", 0.1107, 0.1471, 0.1994], ["K", "2i", 0.4064, 0.5623, 0.26], ["Si", "2i", 0.3862, 0.0207, 0.6815], ["O", "2i", 0.3714, 0.9038, 0.4888], ["O", "2i", 0.434, 0.8378, 0.8794], ["S", "2i", 0.1239, 0.313, 0.7286]], "relaxed_in": "r²SCAN", "before_relaxation": {"source": "a calculated one from the Open Quantum Materials Database", "space_group": "P-1", "cell": {"a": 6.207, "b": 6.777, "c": 7.262, "alpha": 71.35, "beta": 64.94, "gamma": 64.57}, "sites": [["K", "2i", 0.101, 0.1402, 0.1798], ["K", "2i", 0.3781, 0.5441, 0.25], ["Si", "2i", 0.3887, 0.0431, 0.6768], ["O", "2i", 0.3177, 0.9724, 0.5066], ["O", "2i", 0.4017, 0.8591, 0.879], ["S", "2i", 0.1735, 0.3686, 0.7264]]}}, "values": {"formation_energy_eV_per_atom": -2.122, "energy_above_hull_meV_per_atom": 63, "cohesive_energy_eV_per_atom": 4.62, "band_gap_eV": 4.14, "gap_is_direct": false, "least_direct_gap_eV": 4.19, "density_g_per_cm3": 2.33, "volume_Å3_per_atom": 20.24, "magnetic_order": "none", "dimensions_of_bonding": 3, "is_polar": false, "nearest_neighbours_Å": {"Si–O": 1.58, "Si–S": 2.08, "K–O": 2.69}, "neighbours": {"K1": "4 O at 2.82 to 3.17 Å, 3 S (1 at 3.10, 1 at 3.34 and 1 at 3.52 Å) and 2 Si at 3.38 and 3.45 Å [1 more O at 3.69 Å]", "K2": "4 O at 2.69 to 3.15 Å and 3 S (1 at 3.22, 1 at 3.35 and 1 at 3.38 Å)", "Si": "3 O (1 at 1.58, 1 at 1.71 and 1 at 1.72 Å) and 1 S at 2.08 Å [SiO₃S tetrahedron, angles 89 to 119°]", "O1": "2 Si at 1.71 and 1.72 Å (91° apart) and 4 K at 2.85 to 3.17 Å", "O2": "1 Si at 1.58 Å and 4 K at 2.69 to 3.08 Å", "S": "1 Si at 2.08 Å and 6 K at 3.10 to 3.52 Å"}, "shortest_distances_of_other_pairs_Å": {"Si–Si": 2.45, "K–K": 3.55}, "lowest_mixture_of_other_formulas": [{"formula": "K2Si2O5", "space_group": "P2_1/c", "share_of_atoms": 0.6, "formation_energy_eV_per_atom": -2.738, "structure_is_by_analogy": true}, {"formula": "K4SiS4", "space_group": "P-43n", "share_of_atoms": 0.3, "formation_energy_eV_per_atom": -1.384, "structure_is_by_analogy": true}, {"formula": "K2S", "space_group": "Fm-3m", "share_of_atoms": 0.1, "formation_energy_eV_per_atom": -1.264, "structure_is_from": "the Materials Project"}], "energy_above_that_mixture_meV_per_atom": 63}, "notes_on_the_results": {"notes": ["The crystal's relaxation moved far from the starting structure.", "Through its 3 O and 1 S, Si shares an edge with 1 Si. That count leaves out K.", "The formation energy is relative to bcc K, diamond Si, O₂ molecules and orthorhombic S₈.", "The K₂Si₂O₅ in the mixture lies 4 meV per atom below a measured form, which is in space group Cc (COD 2003026).", "No moments survive from a start with parallel spins.", "The band gap is indirect, from the zone-boundary point k = (0.5, 0.5, 0) to Γ. The least direct gap lies at Γ. Here k is in the reciprocal axes of the conventional cell."]}, "run_times": {"relaxation_and_ground_state": ["The learned potential PET-MAD, first guess at the structure, which DFT may not use (12 atoms): 17 s on 4 vCPUs (AMD EPYC).", "r²SCAN single point (12 atoms, 48 k-points, spin-polarised): 29 s on 4 vCPUs (Intel Xeon).", "r²SCAN single point (12 atoms, 175 k-points): 11 s on 16 vCPUs (Intel Xeon).", "r²SCAN relaxation, 2 runs (12 atoms): 7 s (36 k-points, 2 steps) and 16 s (48 k-points, 11 steps) on 16 vCPUs (Intel Xeon).", "r²SCAN single point with band energies (12 atoms, 36 k-points, bands at 161 k-points): 16 s on 16 vCPUs (Intel Xeon).", "r²SCAN single point with band energies (12 atoms, 36 k-points, bands at 29 k-points): 17 s on 4 vCPUs (Intel Xeon).", "Together these used 18 vCPU-minutes."]}}